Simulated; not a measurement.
{"formula": "AgScS2", "space_group": "P-3m1", "property": "point defect", "of": {"defect": "Ag vacancy"}, "method": {"name": "r²SCAN supercell at one k-point, searched from several starting structures in PBEsol, corrected for its size, and set against HSE06's band edges", "program": "VASP 6.6.1, with our DFT code for the band edges and the permittivity, and pydefect 0.10.1 for the correction"}, "notes": ["Charges from +1 to −1 were calculated, in a supercell of 48 atoms whose images lie 9.8 Å apart. There, at one mean-value k-point, away from Γ, VASP relaxed five defect structures with PBEsol, and then, with r²SCAN, the best at each charge that the defect held. A relaxation stops, often at its first step in the second functional, once it is predicted to gain under 4 meV more in the first or 8 meV in the second, and that gain is counted. One that runs out of steps may have up to 50 meV left. The size correction (after Kumagai and Oba) uses a static permittivity of 15 to 30 by axis.", "The remaining notes are on the crystal's structure and ground state.", "r²SCAN puts Cu's and Ag's filled d levels too high, so such a compound's gap is typically 0.6 to 1.1 eV too narrow, and can close."], "caution": "Some of these results are doubtful; see the notes after them.", "values": {"host_band_gap_eV": 1.94, "stable_charges": [0, -1], "transition_levels": [{"charges": "0/-1", "above_valence_band_eV": 0.01, "below_conduction_band_eV": 1.92, "kind": "shallow acceptor"}], "formation_energy_with_fermi_level_at_valence_band_top_eV": {"0": 0.74, "-1": 0.75}, "formation_energy_with_fermi_level_in_mid_gap_eV": -0.22, "growth_for_these_energies": {"favours_the_defect": "most", "chemical_potentials_from_elements_at_0_K_eV": {"Ag": -0.2}, "in_equilibrium_with": ["elemental S", "solid Sc₂S₃ from the Materials Project"]}, "opposite_growth": {"chemical_potentials_from_elements_at_0_K_eV": {"Ag": 0.0}, "in_equilibrium_with": ["elemental Ag"], "adds_to_formation_energy_eV": 0.2}}, "structure": {"cell": {"a": 3.718, "c": 6.434}, "sites": [["Ag", "1a", 0, 0, 0], ["Sc", "1b", 0, 0, 0.5], ["S", "2d", "1/3", "2/3", 0.2739]], "relaxed_in": "r²SCAN", "starting_structure": "a calculated one from the Open Quantum Materials Database"}, "ground_state": {"method": "r²SCAN", "program": "our DFT code", "energy_above_hull_meV_per_atom": 0, "magnetic_order": "none"}, "notes_on_the_results": {"notes": ["Aligned by the mean electrostatic potential, HSE06's valence-band top lies 0.39 eV below r²SCAN's, and its conduction-band bottom 0.26 eV above r²SCAN's, whose gap is 1.29 eV with the supercell's settings. Unless it is said below, a deep level stays put while those edges move, so its depth changes by that edge's shift.", "The level (0/−1) is shallow: no deeper state of its hole was found by a search that began in PBEsol, and a hydrogen-like model with a calculated band mass of 0.51 free-electron masses binds it by roughly 0.012 eV.", "At a charge of −1, its 6 nearest S (at first 2.78 Å away) move by under 0.05 Å on average, and its 2 nearest Sc (at first 3.22 Å away) move about 0.05 Å inwards.", "With the Fermi level less than 1.19 eV below the conduction-band bottom its energy is below zero, so it would form until it had pushed the Fermi level back.", "Another form of this crystal is 4 meV per atom lower, so this one may be unstable to a distortion that this supercell can't hold."], "on_the_method": {"known_error": "This sort of defect wasn't checked systematically, but donors' levels deeper than 0.1 eV were 0.4 eV from measured ones on average, and anion vacancies' 0.6 eV; formation energies were 0.5 eV off for Schottky and Frenkel pairs, nearly all in halides, and a like calculation of neutral oxygen vacancies was 0.8 eV off."}}, "run_times": {"this_property": ["Our DFT code, r²SCAN single point (4 atoms, 144 k-points): 7 s on 4 vCPUs (Intel Xeon).", "Our DFT code, HSE06 single point with band energies (4 atoms, 243 k-points, bands at 3 k-points): 30 s on 16 vCPUs (Intel Xeon).", "Our DFT code, r²SCAN single point with band energies (4 atoms, 288 k-points, bands at 4 k-points): 8 s on 4 vCPUs (Intel Xeon).", "Our DFT code, r²SCAN DFPT Γ-point phonons, permittivity and Born charges with their ground state (4 atoms, 243 k-points, further k-points of its own for the field's response): 41 s on 4 vCPUs (AMD EPYC).", "Our DFT code, r²SCAN DFPT Γ-point phonons with their ground state (4 atoms, 972 k-points): 13 s on 16 vCPUs (AMD EPYC).", "pydefect, finite-size charge corrections, 4 runs: 2 s each on 4 vCPUs (AMD EPYC), summing to 8 s.", "Its runs, timed or not, include those on the perfect crystal, and any on an element, but not those behind its hull of competing phases."]}}